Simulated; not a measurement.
{"formula": "AlP", "crystal": "AlP", "space_group": "F-43m", "property": "how much a point defect lowers the lattice thermal conductivity", "of": {"defect": "Sn on P's site", "site": "4c (0.25, 0.25, 0.25)", "charge": 1, "unpaired_electrons": 2, "guest's_distance_from_that_site_in_r²SCAN_Å": 0.1, "masses_amu": {"Sn": 118.7, "P": 31.0}, "1e20_per_cm3_as_percent_of_the_atoms": 0.2}, "series": ["Defects on P's site in AlP, at a charge of +1, as scatterers of heat", "Sn on P's site in AlP, at each charge, as a scatterer of heat", "Sn on P's site in different crystals, at a charge of +1, as a scatterer of heat"], "method": {"programs": "VASP 6.6.1 for the forces, phono3py 4.13 for three-phonon scattering and the Boltzmann equation, FourPhonon 1.3 for four-phonon scattering, and our own scripts for the sum over the three lowest branches, isotope scattering (by Tamura's formula), relaxations, force constants and T-matrix", "steps": ["The defect's spin and starting structure were taken from a separate search of ours in VASP, among several structures. By that search's energies in r²SCAN, set against HSE06's band edges, this is its stable charge for Fermi levels from 0.13 to 0.77 eV above the valence-band top, in a gap of 2.28 eV.", "It was relaxed in r²SCAN in supercells of 64 and 216 sites, and from r²SCAN's structure in HSE06 and in PBEsol in 64, each at that method's own lattice constants, in a uniform background charge, with its spin held. Since one k-point can distort a defect in the small supercell, r²SCAN relaxed it there with 4 symmetric ones, and the force that one alone then leaves was taken out of the other two methods' relaxations. Its distances and stretching constants are given for the large supercell in r²SCAN, and for the small one in the other two. ", "In each of those, force constants were calculated for the guest and its first neighbours, and for any far-moved or spin-bearing atoms and their neighbours, by moves of ±0.02 Å, with symmetry used for equivalent atoms. In r²SCAN's small supercell that was done for the nearest 17 atoms, out to about the second neighbours, and every method takes the outer ones' part from there. HSE06 and PBEsol take the change from the small supercell to the large one from r²SCAN. Further out, to about 11 Å, the change in the force constants comes from the defect's strain and the pure crystal's third-order constants.", "Each phonon's rate of scattering is the T-matrix's, which holds to all orders for one defect in an endless crystal (after Mingo and others, 2010). It's averaged over the defect's orientations, multiplied by the concentration, and added to the phonon's other rates. A rate that is given for a frequency is a weighted mean over the phonons within about 12% of it, each scaled to it as the fourth power (or within about 20% and as the square, for the pure crystal's). So near a sharp resonance it can be far from the rate at that very frequency. Mass and bonds interfere, so their separate parts don't add up to the whole. A resonance here is a frequency at which one scattering channel's phase shift rises through an odd multiple of π/2, where that channel scatters as strongly as it can. It may be sharp or very broad, and is counted only if the shift goes on by at least 0.1π before it falls back. The shifts are found with the crystal's spectrum smoothed over about 0.2% of its highest frequency, so a resonance that needs a sharper feature of that spectrum, such as a flat band's edge, isn't counted. In 200 tests on coarser grids of frequencies and wavevectors, 96% gave the same result within 3%. In the others the lowest resonance moved by up to 60%, or was found on only one grid.", "The pure crystal was relaxed in each method, at 0 K and with no thermal expansion. HSE06's was relaxed in r²SCAN with the hybrid's change in the forces and stress added, as found in a supercell of 64 atoms.", "Its harmonic force constants come from moving each atom by ±0.02 Å, in r²SCAN in a supercell of 216 atoms. HSE06's and PBEsol's are those, plus the method's own difference from r²SCAN in 64 atoms. Each supercell has one k-point, away from Γ, and a cutoff of 420 eV. The dipoles' long-range part has VASP's Born charges in PBEsol, and the electronic permittivity in r²SCAN from our DFT code. It's multiplied by 1.00 in HSE06 and 0.90 in PBEsol, as fitted to their distant force constants.", "Its third- and fourth-order constants were fitted to the forces in small, randomly shaken supercells, in r²SCAN and in PBEsol. HSE06 has no fit of its own. It takes r²SCAN's, with the third order multiplied by 1.00, the ratio of the two methods' cubic forces in one shaken supercell.", "The conductivity is the lattice's alone, with three-phonon, four-phonon and natural isotope scattering, and is a mean over directions unless one is named. Relaxation times were summed over a mesh of 29,791 wavevectors, except in the three lowest branches, which our own script summed over 6,000 distinct ones that crowd towards Γ. There the three- and four-phonon rates are interpolated, with the three-phonon ones near Γ calculated on meshes two and four times as fine. For longer waves than were calculated, both are taken to fall as the square of the frequency. What the full solution of the Boltzmann equation adds to the relaxation times' result was taken from a mesh of 9,261 wavevectors, and the tunnelling between branches was added."], "known_error": "This method missed our pass mark against measurements at 300 K. For 11 impurities that give few free carriers, r²SCAN's added thermal resistivity is typically off by a factor of 1.6, either way, where the mark was 1.5. The worst three are off by 2.5 to 3, and the conductivity itself typically by 22%. Of 21 pairs of their samples that differ clearly, 15 are in the right order. A twelfth impurity gave no result. It's much worse for dopants that give free carriers. For five in Si, 3C-SiC and GaN, the measured added resistivity is typically four times r²SCAN's, and can be far more, probably because the carriers' own scattering is left out. So these values aren't those of a crystal with that many free carriers. The change in the force constants is cut off beyond the nearest atoms, in every method alike. Against r²SCAN's own forces for a frozen sound wave, on ten dopants, that put the bonds' part of the scattering off by about 10% in the middle of the acoustic band, and by a typical factor of 1.5 (2.7 at worst) at the lowest frequencies tested, either way. Against published calculations of 12 defects, r²SCAN's added resistivity is within 40% for nine. For three shallow dopants it's about two to four times smaller than theirs, which we haven't explained."}, "results": {"r²SCAN": {"mean_conductivity_at_300_K_without_free_carriers_W_per_m_K": {"pure": 107, "1e17 per cm³": 106, "1e18 per cm³": 97.2, "1e19 per cm³": 70.1, "1e20 per cm³": 30.1, "1e21 per cm³": 8.89}, "defects_per_cm3_that_lower_it_by": {"a tenth": 1.1e+18, "half": 2.5e+19}, "with_1e20_defects_per_cm3": {"fall_at_300_K_percent": 72, "added_thermal_resistivity_at_300_K_m_K_per_kW": 24, "conductivity_at_300_K_with_part_of_the_scattering_W_per_m_K": {"the change of mass alone": 49.1, "the change of the bonds alone": 34.9}, "other_conductivities_W_per_m_K": {"at 200 K": {"pure": 195, "with_defects": 38.7}, "at 400 K": {"pure": 73.8, "with_defects": 25.2}, "at 600 K": {"pure": 44.3, "with_defects": 19.1}, "with boundaries that limit free paths to 20 nm, at 300 K": {"pure": 14.5, "with_defects": 9.31}, "with boundaries that limit free paths to 100 nm, at 300 K": {"pure": 37.5, "with_defects": 15.6}, "with boundaries that limit free paths to 1000 nm, at 300 K": {"pure": 76.3, "with_defects": 20.8}}, "below_which_half_of_the_heat_is_carried_by_relaxation_times_at_300_K": {"frequency_THz": {"pure": 3.4}, "free_path_nm": {"pure": 190}}, "mean_scattering_rates_of_phonons_at_300_K_per_ns": {"1 THz": {"by_the_defects": 5.1, "by_their_mass_alone": 0.42, "by_their_bonds_alone": 3.5, "in_the_pure_crystal": 2.7}, "1.5 THz": {"by_the_defects": 240, "by_their_mass_alone": 3.0, "by_their_bonds_alone": 52, "in_the_pure_crystal": 5.5}, "2 THz": {"by_the_defects": 230, "by_their_mass_alone": 17, "by_their_bonds_alone": 500, "in_the_pure_crystal": 6.9}, "3 THz": {"by_the_defects": 180, "by_their_mass_alone": 220, "by_their_bonds_alone": 130, "in_the_pure_crystal": 25}, "4 THz": {"by_the_defects": 150, "by_their_mass_alone": 76, "by_their_bonds_alone": 160, "in_the_pure_crystal": 40}, "6 THz": {"by_the_defects": 160, "by_their_mass_alone": 51, "by_their_bonds_alone": 130, "in_the_pure_crystal": 56}}}, "lowest_resonance": {"frequency_THz": 1.7}, "the_guest's_neighbours": [{"to": "1 Al", "distance_Å": 2.57, "stretching_constant_eV_per_Å2": 7.6}, {"to": "3 Al", "distance_Å": 2.7, "stretching_constant_eV_per_Å2": 2.9}], "P's_neighbours_in_the_pure_crystal": [{"to": "4 Al", "distance_Å": 2.37, "stretching_constant_eV_per_Å2": 6.3}], "principal_stiffnesses_against_moving_that_atom_alone_eV_per_Å2": {"Sn": [4.7, 4.7, 11.1], "P in the pure crystal": [12.5, 12.5, 12.5]}}, "HSE06": {"no_result": "In HSE06 an atom moved 0.24 Å from its place in r²SCAN. "}, "PBEsol": {"no_result": "Set in the endless crystal, the defect's force constants in PBEsol leave one distortion unstable, though the supercell showed no clear instability. So it lies too near an instability for harmonic scattering rates."}}, "agreement": "Fewer than two methods gave a result, so there's nothing to compare.", "structure": {"host": {"cell_in_Å": {"r²SCAN": {"a": 5.473}, "HSE06": {"a": 5.47}, "PBEsol": {"a": 5.471}}, "sites_in_r²SCAN": [["Al", "4a", 0.0, 0.0, 0.0], ["P", "4c", 0.25, 0.25, 0.25]], "starting_structure": "a measured one from the Crystallography Open Database"}, "the_guest's_place_in_r²SCAN_as_fractions_of_the_cell": [0.26, 0.26, 0.24], "nearby_atoms_in_r²SCAN_in_Å_from_the_guest_with_x_along_a_and_y_in_the_plane_of_a_and_b": [["Sn", 0.0, 0.0, 0.0], ["Al", 1.49, 1.48, -1.48], ["Al", -1.62, -1.62, -1.43], ["Al", 1.43, -1.62, 1.62], ["Al", -1.62, 1.43, 1.62], ["P", 2.75, 2.75, 0.05], ["P", -0.05, 2.75, -2.75], ["P", 2.75, -0.05, -2.75], ["P", -2.81, -0.04, -2.7], ["P", 2.7, -0.04, 2.81], ["P", 2.7, -2.81, 0.04], ["P", -0.04, -2.81, -2.7], ["P", -2.81, 2.7, 0.04], ["P", -0.04, 2.7, 2.81], ["P", -2.86, -2.86, 0.09], ["P", -0.09, -2.86, 2.86], ["P", -2.86, -0.09, 2.86]]}, "notes": {"on all the methods": ["These values are for this defect alone, spread at random, with no clusters or precipitates. The higher concentrations may be far more than the crystal can dissolve.", "A charged defect comes with free carriers or with other defects that balance its charge, and their own scattering is left out, as is any heat that carriers conduct. For a shallow dopant, the free carriers can scatter more than the dopant does.", "The charge's pull on the ions is included only within the supercell. In 16 tests in r²SCAN, carrying it on to 11 Å by Coulomb's law typically raised the added resistivity by about 10% (from −4 to +21%), so it's probably a little low here, unless other charges screen that pull. The rates at the lowest frequencies typically rose by half, and at most nearly threefold, while some others fell. In 56 more tests it moved the lowest resonance by over 10% in about a tenth, and at most by a factor of two.", "Scattering by the defect's spin, or by its hopping between equivalent distortions, is left out.", "In r²SCAN the defect has less symmetry in the small supercell than in the large one. So where HSE06 and PBEsol split neighbours or stiffnesses that are alike in r²SCAN, that's probably their small supercell's doing.", "Spin–orbit coupling is left out.", "In r²SCAN, the added resistivity at 1e20 per cm³ changes by 0.19% without the finest mesh of wavevectors, by relaxation times, and by 0.73% if the second neighbours' own force constants come from the strain alone.", "The pure crystal's own force constants and scattering rates were calculated once beforehand, in 86 core-hours, which the runs below leave out.", "VASP prints its BRMIX warning once in a charged cell's first, rough run, since that starts from neutral atoms' density. That one is harmless."]}, "run_times": ["r²SCAN relaxation in VASP, 7 runs (64 to 216 atoms): 645 to 2,217 s each on 32 vCPUs (AMD EPYC, Intel Xeon).", "r²SCAN relaxation in VASP (64 atoms): 87 s on 16 vCPUs (AMD EPYC).", "r²SCAN force constants in VASP, 2 runs (64 atoms): 1,251 to 1,765 s each on 16 vCPUs (AMD EPYC).", "the change in the force constants, and the supercell's stability, 4 runs: 1 to 2 s each on 4 vCPUs (AMD EPYC, Intel Xeon).", "r²SCAN force constants in VASP, 3 runs (216 atoms): 2,188 to 3,085 s each on 32 vCPUs (AMD EPYC, Intel Xeon).", "the T-matrix, and the Boltzmann equation in phono3py, 2 runs: 324 to 330 s each on 16 vCPUs (AMD EPYC, Intel Xeon).", "the scattering's phase shifts, for any resonances, 2 runs: 76 to 86 s each on 16 vCPUs (AMD EPYC, Intel Xeon).", "HSE06 relaxation in VASP, 5 runs (64 atoms): 475 to 1,799 s each on 16 vCPUs (AMD EPYC, Intel Xeon).", "HSE06 single point, with the orbitals' phases, in VASP (64 atoms): 350 s on 16 vCPUs (Intel Xeon).", "HSE06 force constants in VASP, 4 runs (64 atoms): 931 to 1,899 s each on 16 vCPUs (AMD EPYC).", "PBEsol relaxation in VASP (64 atoms): 223 s on 16 vCPUs (Intel Xeon).", "PBEsol force constants in VASP (64 atoms): 818 s on 16 vCPUs (AMD EPYC).", "the T-matrix, and the Boltzmann equation in phono3py, with no result: 26 s on 16 vCPUs (AMD EPYC)."]}